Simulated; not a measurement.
{"formula": "NaGaI2", "space_group": "P4/mmm", "property": "relaxed structure and formation energy", "method": {"name": "r²SCAN+rVV10", "program": "our DFT code"}, "notes": ["A learned potential took the relaxation's first steps, and DFT finished it. No distortion of lower symmetry was looked for, except any that an order of spins or orbitals brings, so the crystal may be unstable against one.", "The values with spin–orbit coupling rest on a further run, with no atom moved. All the others leave it out. In our tests on six compounds, our DFT code and VASP differed by 0.01 eV per atom on average in the coupling's effect on the formation energy.", "The hull is built from a list of measured and predicted phases of these elements, in the same method. Most of those were relaxed by a learned potential and then loosely by DFT, which in a few left the potential's cell as it was.", "A label such as I1 counts that element's sites, in the structure's order.", "The formation energy is relative to bcc Na, α-Ga and solid I₂.", "Our list of phases has no other structure of this formula, so none was compared.", "The gap of a halide in r²SCAN+rVV10 is typically 25 to 35% too narrow, by our tests."], "values": {"formation_energy_eV_per_atom": -0.867, "energy_above_hull_meV_per_atom": 73, "cohesive_energy_eV_per_atom": 2.63, "band_gap_eV": 1.54, "gap_is_direct": true, "least_direct_gap_eV": 1.54, "density_g_per_cm3": 4.27, "volume_Å3_per_atom": 33.65, "magnetic_order": "none", "formation_energy_with_spin_orbit_eV_per_atom": -0.854, "band_gap_with_spin_orbit_eV": 1.5, "least_direct_gap_with_spin_orbit_eV": 1.5, "dimensions_of_bonding": 3, "is_polar": false, "nearest_neighbours_Å": {"Ga–I": 3.23, "Na–I": 3.23}, "neighbours": {"Na": "6 I at 3.23 Å [NaI₆ octahedron]", "Ga": "6 I at 3.23 Å [GaI₆ octahedron]", "I1": "4 Ga at 3.23 Å and 2 Na at 3.23 Å", "I2": "4 Na at 3.23 Å and 2 Ga at 3.23 Å"}, "lowest_mixture_of_other_formulas": [{"formula": "NaGaI3", "space_group": "P2_1/m", "share_of_atoms": 0.625, "formation_energy_eV_per_atom": -0.915, "structure_is_by_analogy": true}, {"formula": "NaI", "space_group": "Fm-3m", "share_of_atoms": 0.25, "formation_energy_eV_per_atom": -1.472, "structure_is_from": "the Materials Project"}, {"formula": "Ga", "share_of_atoms": 0.125}], "energy_above_that_mixture_meV_per_atom": 73}, "structure": {"cell": {"a": 4.564, "c": 6.463}, "sites": [["Na", "1a", 0, 0, 0], ["Ga", "1d", 0.5, 0.5, 0.5], ["I", "1b", 0, 0, 0.5], ["I", "1c", 0.5, 0.5, 0]], "relaxed_in": "r²SCAN+rVV10", "before_relaxation": {"source": "a calculated one from the Open Quantum Materials Database", "space_group": "P4/mmm", "cell": {"a": 4.649, "c": 6.579}, "sites": [["Na", "1a", 0, 0, 0], ["Ga", "1d", 0.5, 0.5, 0.5], ["I", "1b", 0, 0, 0.5], ["I", "1c", 0.5, 0.5, 0]]}}, "notes_on_the_results": {"notes": ["Through its 6 I, Na shares edges with 4 Na and 8 Ga, and corners with 6 Na (Na–I–Na 180°). Through its 6 I, Ga shares edges with 8 Na and 4 Ga, and corners with 6 Ga (Ga–I–Ga 180°).", "No moments survive from a start with parallel spins.", "The band gap is direct, at R."], "on_the_method": {"known_error": "On compounds with a large volume per atom in our tests, it missed measured formation enthalpies by 0.06 eV per atom and volumes by 1.7% on average. Its competing phases and elements may have used any of our builds. Put on one zero, their energies agreed within 0.13 meV per atom in nine of ten, but about one magnetic run in fifty ended in another state."}}, "run_times": {"relaxation_and_ground_state": ["The learned potential PET-MAD, first guess at the structure, which DFT may not use (4 atoms): 14 s on 4 vCPUs (Intel Xeon).", "Our DFT code, r²SCAN+rVV10 single point, 2 runs (4 atoms): 4 s (75 k-points) and 8 s (64 k-points, spin-polarised) on 4 vCPUs (Intel Xeon).", "Our DFT code, r²SCAN+rVV10 relaxation, 2 runs (4 atoms): 5 s (64 k-points, 5 steps) and 6 s (256 k-points, 4 steps) on 4 vCPUs (AMD EPYC).", "Our DFT code, r²SCAN+rVV10 single point with band energies, 2 runs (4 atoms, 64 k-points): 5 s (bands at 66 k-points) and 6 s (bands at 22 k-points) on 4 vCPUs.", "Our DFT code, r²SCAN+rVV10+SOC single point with band energies (4 atoms, 75 k-points, bands at 9 k-points): 5 s on 4 vCPUs (AMD EPYC).", "Together these used 3.5 vCPU-minutes."]}}